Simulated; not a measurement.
{"formula": "Y3SbS2", "space_group": "P-3m1", "property": "band gap", "method": {"name": "HSE06, without phonons or spin–orbit coupling, but for the values that name the coupling", "program": "dft", "known_error": "In our tests HSE06 closed several narrow gaps, of up to 0.3 eV, and an optical one of 0.75 eV. A zero can also be false where the real crystal has a lower symmetry."}, "notes": ["The calculation keeps the crystal's symmetry, so it could miss a gap that needs orbitals or charges to order, or atoms to pair."], "values": {"band_gap_eV": 0.0, "band_gap_with_spin_orbit_eV": 0.0}, "structure": {"cell": {"a": 4.078, "c": 9.925}, "sites": [["Y", "1a", 0, 0, 0], ["Y", "2d", "1/3", "2/3", 0.3093], ["Sb", "1b", 0, 0, 0.5], ["S", "2d", "1/3", "2/3", 0.8455]], "relaxed_in": "r²SCAN", "starting_structure": "a calculated one from the Open Quantum Materials Database"}, "ground_state": {"method": "r²SCAN", "program": "dft", "energy_above_hull_meV_per_atom": 46, "band_gap_eV": 0.0, "band_gap_with_spin_orbit_eV": 0.0, "magnetic_order": "none"}, "notes_on_the_results": {"notes": ["When HSE06 is made self-consistent with spin–orbit coupling, there is still no gap."]}, "run_times": {"this_property": ["HSE06 single point with band energies (6 atoms, 144 k-points, bands at 6 k-points): 22 s on 16 vCPUs (AMD EPYC).", "r²SCAN+SOC single point with band energies (6 atoms, 243 k-points, with a search for the band edges over many further k-points): 10 s on 16 vCPUs (AMD EPYC).", "HSE06+SOC single point with band energies (6 atoms, 144 k-points, bands at 3 k-points): 2.7 min on 16 vCPUs (AMD EPYC).", "Together these used 52 vCPU-minutes."]}}